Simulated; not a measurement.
{"material": "Rh(111) on MoN(10−11) (δ-MoN structure)", "family": "metal films on conducting carbides and nitrides", "design": {"metal": "Rh(111)", "substrate": "MoN(10-11)"}, "interface": "Rh(111) on MoN(10−11) (δ-MoN structure)", "metal_structure": "fcc", "model": "A clean film on a clean face, at 0 K. It is strained to a common cell with at least six of its atoms to a layer, and never to a smaller one or a multiple of that, even where the two lattices match, so it usually meets the face at many different sites. The work of adhesion is the work to part them, or twice the metal's surface energy if that is less. The contact angle follows from it by the Young–Dupré equation.", "method": "r²SCAN+rVV10 with PAW at 450 eV, in the DFT code. The learned potential PET-MAD searched for the face's reconstruction and the film's placing, and DFT relaxed the lowest that it found, with the ceramic's lower half held and the film's outer layers rigid. There is no dipole correction. Each material's crystal and surface energy, and an insulator's band edges, were calculated once beforehand, and aren't among this design's timed runs.", "check_against_measurements": {"summary": "The work of adhesion was compared with published wetting, mostly read at second hand (Samsonov 1980, Xiao 1996, Nicholas 1998, Frage 2002, and others). Nearly all is of liquid drops, whose works were divided by 0.78, the median ratio of the liquids' measured tensions to the calculated surface energies. Only six pairs on these crystals were scored, too few for a verdict. Changes between Ag, Cu, Co and Ni on TiN were 0.89 J/m² off, against 1.68 for predicting none. The one change of substrate was 2.7 J/m² off, against a single doubtful angle for Co on ZrN, so the least change is supported only for a change of metal. On TiN and TiC, Ag, Cu, Co and Sn came out 0.5 to 1.2 J/m² too high. Pairs that reacted in the laboratory or were disputed were left out, though some are allowed here, such as Co on TiC. The angle was not scored, and the height is unchecked. Those six are all on the rock salt structure. Two that were found later, Cu on Mo₂C and Ag on Ti₂SnC, were missed by 0.1 and 0.2 J/m². The second was calculated to wet fully, so its value is just twice silver's surface energy. The other structures are unchecked, as are films of Sb, Bi and compounds.", "properties": {"work of adhesion": {"bar": "missed, with an error in a change of 1.30 J/m² where at most 0.45 was allowed, on 4 independent changes where 8 were needed", "least_change_taken_as_resolved": "1.5 J/m²"}}}, "work_of_adhesion_J_per_m2": 3.86, "work_to_part_J_per_m2": 3.86, "work_to_part_before_sides_relax_J_per_m2": 4.33, "work_to_part_by_PET_MAD_J_per_m2": 2.9, "given_back_as_sides_relax_J_per_m2": {"film": 0.17, "ceramic": 0.3}, "contact_angle_degrees": 63, "metal_surface_energy_J_per_m2": 2.67, "ceramic_surface_energy_mean_of_both_faces_J_per_m2": 2.66, "first_layer_above_highest_ceramic_atom_angstrom": 1.91, "first_layer_to_nearest_ceramic_atom": {"Rh–N": {"least_angstrom": 2.02, "mean_angstrom": 2.59, "film_atoms": 20, "film_atoms_near_the_least": 8, "near_means_within_angstrom": 0.35}, "Rh–Mo": {"least_angstrom": 2.41, "mean_angstrom": 2.67, "film_atoms": 20, "film_atoms_near_the_least": 15, "near_means_within_angstrom": 0.35}}, "in_the_top_angstrom_of_a_cell_of_the_bare_face": "4 N and 4 Mo", "area_angstrom2": 128.8, "film_principal_strains": [0.0642, -0.0262], "angle_as_laid_between_film_shortest_in_plane_bond_and_face_shortest_repeat_degrees": 16.2, "k_mesh": [2, 2, 1], "crystals": ["MoN is indexed in P63mc, with a = 5.723 Å, c = 5.630 Å, as DFT relaxed it. It started from the Crystallography Open Database's entry 1532798, which PET-MAD relaxed first."], "structure_relaxed_by_PET_MAD": {"cell_angstrom": [[-10.068, 5.347, 0.0], [-3.948, -10.695, 0.0], [0.0, 0.0, 29.419]], "elements": ["N", "N", "N", "N", "N", "N", "Mo", "Mo", "Mo", "Mo", "Mo", "Mo", "Mo", "Mo", "Mo", "Mo", "Mo", "Mo", "N", "N", "N", "N", "N", "N", "N", "N", "N", "N", "N", "N", "Mo", "Mo", "Mo", "Mo", "Mo", "Mo", "Mo", "Mo", "Mo", "Mo", "Mo", "Mo", "N", "N", "N", "N", "N", "N", "N", "N", "N", "N", "N", "N", "Mo", "Mo", "Mo", "Mo", "Mo", "Mo", "Mo", "Mo", "Mo", "Mo", "Mo", "Mo", "N", "N", "N", "N", "N", "N", "N", "N", "N", "N", "N", "N", "Mo", "Mo", "Mo", "Mo", "Mo", "Mo", "Mo", "Mo", "Mo", "Mo", "Mo", "Mo", "N", "N", "N", "N", "N", "N", "N", "N", "N", "N", "N", "N", "Mo", "Mo", "Mo", "Mo", "Mo", "Mo", "Mo", "Mo", "Mo", "Mo", "Mo", "Mo", "N", "N", "N", "N", "N", "N", "N", "N", "N", "N", "N", "N", "Mo", "Mo", "Mo", "Mo", "Mo", "Mo", "Mo", "Mo", "Mo", "Mo", "Mo", "Mo", "N", "N", "N", "N", "N", "N", "Rh", "Rh", "Rh", "Rh", "Rh", "Rh", "Rh", "Rh", "Rh", "Rh", "Rh", "Rh", "Rh", "Rh", "Rh", "Rh", "Rh", "Rh", "Rh", "Rh", "Rh", "Rh", "Rh", "Rh", "Rh", "Rh", "Rh", "Rh", "Rh", "Rh", "Rh", "Rh", "Rh", "Rh", "Rh", "Rh", "Rh", "Rh", "Rh", "Rh", "Rh", "Rh", "Rh", "Rh", "Rh", "Rh", "Rh", "Rh", "Rh", "Rh", "Rh", "Rh", "Rh", "Rh", "Rh", "Rh", "Rh", "Rh", "Rh", "Rh", "Rh", "Rh", "Rh", "Rh", "Rh", "Rh", "Rh", "Rh", "Rh", "Rh", "Rh", "Rh", "Rh", "Rh", "Rh", "Rh", "Rh", "Rh", "Rh", "Rh"], "positions_angstrom": [[-11.019, -1.142, 5.5], [-8.979, -6.489, 5.5], [-2.991, -1.142, 5.5], [-10.013, -3.822, 5.52], [-4.025, 1.526, 5.52], [-1.985, -3.822, 5.52], [-7.929, -3.026, 5.948], [-5.889, -8.374, 5.948], [-9.969, 2.321, 5.948], [-2.791, -5.67, 5.96], [-10.819, -5.67, 5.96], [-4.831, -0.323, 5.96], [-11.844, -2.978, 5.959], [-5.856, 2.369, 5.959], [-3.816, -2.978, 5.959], [-8.965, -0.358, 5.964], [-6.925, -5.705, 5.964], [-0.937, -0.358, 5.964], [-12.954, -4.945, 6.04], [-6.966, 0.403, 6.04], [-4.926, -4.945, 6.04], [-3.917, -7.618, 6.036], [-7.997, 3.076, 6.036], [-5.957, -2.271, 6.036], [-7.985, -4.558, 7.403], [-1.997, 0.79, 7.403], [-10.025, 0.79, 7.403], [-8.989, -1.918, 7.4], [-6.948, -7.266, 7.4], [-0.96, -1.918, 7.4], [-11.061, -1.164, 7.582], [-9.021, -6.511, 7.582], [-3.032, -1.164, 7.582], [-4.981, -6.474, 7.509], [-9.062, 4.22, 7.509], [-7.022, -1.127, 7.509], [-3.949, -9.185, 7.502], [-8.029, 1.51, 7.502], [-5.989, -3.837, 7.502], [-10.037, -3.823, 7.6], [-4.049, 1.525, 7.6], [-2.009, -3.823, 7.6], [-11.995, -3.05, 8.037], [-6.006, 2.297, 8.037], [-3.966, -3.05, 8.037], [-2.943, -5.715, 8.037], [-10.971, -5.715, 8.037], [-4.983, -0.368, 8.037], [-4.725, -7.934, 9.15], [-8.805, 2.761, 9.15], [-6.765, -2.587, 9.15], [-13.87, -5.287, 9.165], [-7.881, 0.061, 9.165], [-5.841, -5.287, 9.165], [-11.808, -4.519, 9.644], [-5.819, 0.828, 9.644], [-3.779, -4.519, 9.644], [-8.772, -1.941, 9.602], [-6.732, -7.289, 9.602], [-0.744, -1.941, 9.602], [-7.836, -4.395, 9.602], [-1.848, 0.952, 9.602], [-9.876, 0.952, 9.602], [-2.718, -7.163, 9.653], [-6.798, 3.532, 9.653], [-4.758, -1.815, 9.653], [-10.764, -1.044, 9.768], [-8.724, -6.391, 9.768], [-2.736, -1.044, 9.768], [-9.87, -3.766, 9.885], [-3.882, 1.582, 9.885], [-1.842, -3.766, 9.885], [-3.87, -6.078, 11.152], [-11.904, -6.081, 11.147], [-5.915, -0.728, 11.147], [-12.893, -3.387, 11.136], [-6.903, 1.968, 11.138], [-4.865, -3.386, 11.136], [-4.869, -8.023, 11.313], [-8.958, 2.665, 11.322], [-6.913, -2.679, 11.314], [-10.92, -2.57, 11.312], [-8.88, -7.905, 11.304], [-2.894, -2.569, 11.302], [-11.901, -0.022, 11.306], [-9.87, -5.367, 11.313], [-3.878, -0.012, 11.299], [-13.968, -5.282, 11.301], [-7.974, 0.079, 11.298], [-5.927, -5.275, 11.293], [-7.895, -4.546, 11.775], [-1.921, 0.817, 11.785], [-9.942, 0.795, 11.784], [-8.879, -1.849, 11.761], [-6.839, -7.2, 11.756], [-0.859, -1.865, 11.773], [-10.69, -4.091, 12.896], [-4.701, 1.295, 12.882], [-2.647, -4.083, 12.871], [-11.751, -1.437, 12.955], [-9.72, -6.775, 12.948], [-3.739, -1.421, 12.93], [-9.716, -0.667, 13.464], [-7.644, -6.033, 13.432], [-1.715, -0.662, 13.436], [-12.688, -3.399, 13.337], [-6.696, 1.99, 13.328], [-4.634, -3.37, 13.346], [-3.652, -5.938, 13.353], [-11.735, -5.952, 13.346], [-5.714, -0.559, 13.331], [-8.682, -3.296, 13.437], [-6.66, -8.609, 13.452], [-10.749, 2.022, 13.463], [-4.647, -7.886, 13.541], [-8.75, 2.785, 13.557], [-6.676, -2.566, 13.552], [-13.763, -5.253, 13.566], [-7.756, 0.115, 13.58], [-5.69, -5.237, 13.564], [-9.764, -2.231, 14.86], [-7.741, -7.48, 14.956], [-1.777, -2.205, 14.822], [-8.712, -4.852, 14.782], [-2.773, 0.514, 14.808], [-10.764, 0.439, 14.954], [-10.826, -4.189, 15.084], [-4.85, 1.226, 15.062], [-2.812, -4.183, 15.081], [-6.756, -4.096, 15.087], [-4.76, -9.453, 15.08], [-8.783, 1.265, 15.081], [-7.782, -1.452, 15.071], [-5.683, -6.782, 15.109], [-9.89, 3.886, 15.092], [-11.827, -1.509, 15.09], [-9.83, -6.7, 15.098], [-3.873, -1.403, 15.066], [-3.66, -6.044, 15.457], [-11.754, -6.028, 15.44], [-5.763, -0.607, 15.415], [-12.714, -3.365, 15.407], [-6.733, 2.069, 15.414], [-4.679, -3.289, 15.424], [-14.756, -7.998, 17.398], [-12.777, -3.859, 17.393], [-14.964, -5.4, 17.343], [-17.235, -6.685, 17.541], [-10.716, 0.008, 17.206], [-13.152, -1.231, 17.425], [-15.295, -2.742, 17.362], [-17.499, -4.092, 17.468], [-19.767, -5.509, 17.414], [-13.104, 1.385, 17.601], [-15.557, -0.049, 17.432], [-17.744, -1.484, 17.131], [-20.099, -2.822, 17.329], [-12.371, -9.327, 17.526], [-15.544, 2.527, 17.292], [-17.975, 1.357, 17.396], [-10.075, -5.439, 17.48], [-12.488, -6.58, 17.341], [-8.184, -1.273, 17.468], [-10.325, -2.732, 17.374], [-13.242, -8.01, 19.588], [-11.144, -4.052, 19.558], [-13.431, -5.352, 19.56], [-15.685, -6.767, 19.642], [-9.119, -0.024, 19.619], [-11.385, -1.394, 19.502], [-13.686, -2.693, 19.585], [-15.946, -4.083, 19.63], [-18.276, -5.385, 19.612], [-11.533, 1.244, 19.616], [-13.911, -0.027, 19.647], [-16.221, -1.399, 19.592], [-18.51, -2.732, 19.518], [-20.754, -4.136, 19.591], [-14.123, 2.652, 19.649], [-16.414, 1.283, 19.577], [-18.653, -0.082, 19.574], [-10.889, -6.774, 19.595], [-16.583, 3.903, 19.563], [-8.846, -2.715, 19.618], [-11.642, -8.128, 21.732], [-9.559, -4.117, 21.732], [-11.859, -5.454, 21.732], [-14.159, -6.791, 21.732], [-7.476, -0.106, 21.732], [-9.776, -1.443, 21.732], [-12.076, -2.78, 21.732], [-14.376, -4.117, 21.732], [-16.676, -5.454, 21.732], [-9.994, 1.23, 21.732], [-12.294, -0.106, 21.732], [-14.593, -1.443, 21.732], [-16.893, -2.78, 21.732], [-19.193, -4.117, 21.732], [-12.511, 2.567, 21.732], [-14.811, 1.23, 21.732], [-17.11, -0.106, 21.732], [-19.41, -1.443, 21.732], [-15.028, 3.904, 21.732], [-17.328, 2.567, 21.732], [-14.853, -8.128, 23.919], [-12.77, -4.117, 23.919], [-15.07, -5.454, 23.919], [-17.37, -6.791, 23.919], [-10.688, -0.106, 23.919], [-12.988, -1.443, 23.919], [-15.288, -2.78, 23.919], [-17.587, -4.117, 23.919], [-19.887, -5.454, 23.919], [-13.205, 1.23, 23.919], [-15.505, -0.106, 23.919], [-17.805, -1.443, 23.919], [-20.104, -2.78, 23.919], [-12.336, -9.464, 23.919], [-15.722, 2.567, 23.919], [-18.022, 1.23, 23.919], [-10.253, -5.454, 23.919], [-12.553, -6.791, 23.919], [-8.171, -1.443, 23.919], [-10.471, -2.78, 23.919]]}, "structure_relaxed_by_DFT": {"cell_angstrom": [[-10.068, 5.347, 0.0], [-3.948, -10.695, 0.0], [0.0, 0.0, 29.419]], "elements": ["N", "N", "N", "N", "N", "N", "Mo", "Mo", "Mo", "Mo", "Mo", "Mo", "Mo", "Mo", "Mo", "Mo", "Mo", "Mo", "N", "N", "N", "N", "N", "N", "N", "N", "N", "N", "N", "N", "Mo", "Mo", "Mo", "Mo", "Mo", "Mo", "Mo", "Mo", "Mo", "Mo", "Mo", "Mo", "N", "N", "N", "N", "N", "N", "N", "N", "N", "N", "N", "N", "Mo", "Mo", "Mo", "Mo", "Mo", "Mo", "Mo", "Mo", "Mo", "Mo", "Mo", "Mo", "N", "N", "N", "N", "N", "N", "N", "N", "N", "N", "N", "N", "Mo", "Mo", "Mo", "Mo", "Mo", "Mo", "Mo", "Mo", "Mo", "Mo", "Mo", "Mo", "N", "N", "N", "N", "N", "N", "N", "N", "N", "N", "N", "N", "Mo", "Mo", "Mo", "Mo", "Mo", "Mo", "Mo", "Mo", "Mo", "Mo", "Mo", "Mo", "N", "N", "N", "N", "N", "N", "N", "N", "N", "N", "N", "N", "Mo", "Mo", "Mo", "Mo", "Mo", "Mo", "Mo", "Mo", "Mo", "Mo", "Mo", "Mo", "N", "N", "N", "N", "N", "N", "Rh", "Rh", "Rh", "Rh", "Rh", "Rh", "Rh", "Rh", "Rh", "Rh", "Rh", "Rh", "Rh", "Rh", "Rh", "Rh", "Rh", "Rh", "Rh", "Rh", "Rh", "Rh", "Rh", "Rh", "Rh", "Rh", "Rh", "Rh", "Rh", "Rh", "Rh", "Rh", "Rh", "Rh", "Rh", "Rh", "Rh", "Rh", "Rh", "Rh", "Rh", "Rh", "Rh", "Rh", "Rh", "Rh", "Rh", "Rh", "Rh", "Rh", "Rh", "Rh", "Rh", "Rh", "Rh", "Rh", "Rh", "Rh", "Rh", "Rh", "Rh", "Rh", "Rh", "Rh", "Rh", "Rh", "Rh", "Rh", "Rh", "Rh", "Rh", "Rh", "Rh", "Rh", "Rh", "Rh", "Rh", "Rh", "Rh", "Rh"], "positions_angstrom": [[-11.019, -1.142, 5.5], [-8.979, -6.489, 5.5], [-2.991, -1.142, 5.5], [-10.013, -3.822, 5.52], [-4.025, 1.526, 5.52], [-1.985, -3.822, 5.52], [-7.929, -3.026, 5.948], [-5.889, -8.374, 5.948], [-9.969, 2.321, 5.948], [-2.791, -5.67, 5.96], [-10.819, -5.67, 5.96], [-4.831, -0.323, 5.96], [-11.844, -2.978, 5.959], [-5.856, 2.369, 5.959], [-3.816, -2.978, 5.959], [-8.965, -0.358, 5.964], [-6.925, -5.705, 5.964], [-0.937, -0.358, 5.964], [-12.954, -4.945, 6.04], [-6.966, 0.403, 6.04], [-4.926, -4.945, 6.04], [-3.917, -7.618, 6.036], [-7.997, 3.076, 6.036], [-5.957, -2.271, 6.036], [-7.985, -4.558, 7.403], [-1.997, 0.79, 7.403], [-10.025, 0.79, 7.403], [-8.989, -1.918, 7.4], [-6.948, -7.266, 7.4], [-0.96, -1.918, 7.4], [-11.061, -1.164, 7.582], [-9.021, -6.511, 7.582], [-3.032, -1.164, 7.582], [-4.981, -6.474, 7.509], [-9.062, 4.22, 7.509], [-7.022, -1.127, 7.509], [-3.949, -9.185, 7.502], [-8.029, 1.51, 7.502], [-5.989, -3.837, 7.502], [-10.037, -3.823, 7.6], [-4.049, 1.525, 7.6], [-2.009, -3.823, 7.6], [-11.995, -3.05, 8.037], [-6.006, 2.297, 8.037], [-3.966, -3.05, 8.037], [-2.943, -5.715, 8.037], [-10.971, -5.715, 8.037], [-4.983, -0.368, 8.037], [-4.725, -7.934, 9.15], [-8.805, 2.761, 9.15], [-6.765, -2.587, 9.15], [-13.87, -5.287, 9.165], [-7.881, 0.061, 9.165], [-5.841, -5.287, 9.165], [-11.808, -4.519, 9.644], [-5.819, 0.828, 9.644], [-3.779, -4.519, 9.644], [-8.772, -1.941, 9.602], [-6.732, -7.289, 9.602], [-0.744, -1.941, 9.602], [-7.836, -4.395, 9.602], [-1.848, 0.952, 9.602], [-9.876, 0.952, 9.602], [-2.718, -7.163, 9.653], [-6.798, 3.532, 9.653], [-4.758, -1.815, 9.653], [-10.764, -1.044, 9.768], [-8.724, -6.391, 9.768], [-2.736, -1.044, 9.768], [-9.87, -3.766, 9.885], [-3.882, 1.582, 9.885], [-1.842, -3.766, 9.885], [-3.866, -6.093, 11.13], [-11.898, -6.086, 11.126], [-5.912, -0.73, 11.125], [-12.875, -3.374, 11.126], [-6.89, 1.985, 11.132], [-4.85, -3.374, 11.127], [-4.831, -8.056, 11.32], [-8.924, 2.656, 11.328], [-6.877, -2.699, 11.314], [-10.922, -2.569, 11.332], [-8.884, -7.898, 11.325], [-2.899, -2.559, 11.311], [-11.902, -0.037, 11.32], [-9.873, -5.368, 11.33], [-3.885, -0.016, 11.304], [-13.932, -5.258, 11.328], [-7.94, 0.112, 11.318], [-5.889, -5.254, 11.31], [-7.886, -4.542, 11.752], [-1.913, 0.806, 11.773], [-9.938, 0.8, 11.76], [-8.846, -1.849, 11.744], [-6.81, -7.208, 11.731], [-0.838, -1.861, 11.761], [-10.702, -4.098, 12.892], [-4.72, 1.284, 12.857], [-2.674, -4.098, 12.832], [-11.806, -1.457, 12.983], [-9.766, -6.796, 12.958], [-3.772, -1.434, 12.905], [-9.727, -0.644, 13.388], [-7.654, -6.048, 13.355], [-1.734, -0.663, 13.411], [-12.732, -3.462, 13.303], [-6.729, 1.935, 13.289], [-4.658, -3.409, 13.303], [-3.705, -5.923, 13.313], [-11.79, -5.94, 13.316], [-5.746, -0.548, 13.308], [-8.663, -3.322, 13.42], [-6.664, -8.627, 13.421], [-10.754, 1.988, 13.416], [-4.653, -7.898, 13.527], [-8.764, 2.774, 13.544], [-6.658, -2.57, 13.536], [-13.8, -5.268, 13.56], [-7.776, 0.102, 13.555], [-5.719, -5.236, 13.536], [-9.729, -2.214, 14.811], [-7.722, -7.487, 14.896], [-1.795, -2.233, 14.755], [-8.7, -4.874, 14.731], [-2.804, 0.502, 14.776], [-10.789, 0.42, 14.886], [-10.841, -4.163, 15.077], [-4.869, 1.268, 15.037], [-2.831, -4.184, 15.016], [-6.769, -4.086, 15.09], [-4.789, -9.454, 15.066], [-8.831, 1.257, 15.062], [-7.776, -1.48, 15.038], [-5.71, -6.791, 15.073], [-9.915, 3.85, 15.062], [-11.721, -1.598, 15.123], [-9.735, -6.7, 15.12], [-3.877, -1.444, 15.004], [-3.642, -6.03, 15.405], [-11.735, -6.032, 15.4], [-5.723, -0.583, 15.404], [-12.737, -3.396, 15.38], [-6.757, 2.059, 15.376], [-4.657, -3.301, 15.42], [-14.74, -8.01, 17.318], [-12.79, -3.884, 17.344], [-14.964, -5.408, 17.323], [-17.239, -6.676, 17.457], [-10.674, 0.003, 17.168], [-13.122, -1.228, 17.327], [-15.278, -2.735, 17.317], [-17.501, -4.09, 17.357], [-19.795, -5.504, 17.383], [-13.086, 1.394, 17.542], [-15.544, -0.05, 17.349], [-17.783, -1.424, 17.128], [-20.087, -2.806, 17.266], [-12.324, -9.335, 17.458], [-15.548, 2.537, 17.236], [-17.972, 1.387, 17.359], [-10.067, -5.422, 17.389], [-12.457, -6.58, 17.264], [-8.195, -1.283, 17.401], [-10.349, -2.741, 17.288], [-13.235, -8.032, 19.529], [-11.145, -4.047, 19.5], [-13.434, -5.366, 19.514], [-15.68, -6.778, 19.568], [-9.101, -0.027, 19.547], [-11.382, -1.396, 19.462], [-13.688, -2.689, 19.525], [-15.943, -4.086, 19.551], [-18.27, -5.384, 19.54], [-11.531, 1.242, 19.546], [-13.902, -0.029, 19.57], [-16.21, -1.387, 19.522], [-18.492, -2.741, 19.477], [-20.753, -4.117, 19.543], [-14.125, 2.659, 19.575], [-16.411, 1.281, 19.525], [-18.658, -0.079, 19.517], [-10.894, -6.76, 19.537], [-16.588, 3.915, 19.517], [-8.837, -2.714, 19.558], [-11.634, -8.127, 21.657], [-9.551, -4.117, 21.657], [-11.851, -5.454, 21.657], [-14.151, -6.79, 21.657], [-7.469, -0.106, 21.657], [-9.769, -1.443, 21.657], [-12.068, -2.78, 21.657], [-14.368, -4.117, 21.657], [-16.668, -5.454, 21.657], [-9.986, 1.231, 21.657], [-12.286, -0.106, 21.657], [-14.586, -1.443, 21.657], [-16.885, -2.78, 21.657], [-19.185, -4.117, 21.657], [-12.503, 2.568, 21.657], [-14.803, 1.231, 21.657], [-17.103, -0.106, 21.657], [-19.402, -1.443, 21.657], [-15.02, 3.904, 21.657], [-17.32, 2.568, 21.657], [-14.845, -8.127, 23.844], [-12.763, -4.117, 23.844], [-15.062, -5.454, 23.844], [-17.362, -6.79, 23.844], [-10.68, -0.106, 23.844], [-12.98, -1.443, 23.844], [-15.28, -2.78, 23.844], [-17.58, -4.117, 23.844], [-19.88, -5.454, 23.844], [-13.197, 1.231, 23.844], [-15.497, -0.106, 23.844], [-17.797, -1.443, 23.844], [-20.097, -2.78, 23.844], [-12.328, -9.464, 23.844], [-15.714, 2.568, 23.844], [-18.014, 1.231, 23.844], [-10.246, -5.454, 23.844], [-12.545, -6.79, 23.844], [-8.163, -1.443, 23.844], [-10.463, -2.78, 23.844]]}, "run_times": ["search of a film's placings with PET-MAD (224 atoms): 167 s on 16 vCPUs (AMD EPYC).", "r²SCAN+rVV10 relaxation of a slab, 5 runs (80 to 224 atoms): 67 to 1,147 s each on 16 vCPUs (AMD EPYC, Intel Xeon)."]}